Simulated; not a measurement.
{"formula": "V3Zn2N", "space_group": "P4_132", "property": "shifts of the vibrations at Γ with pressure", "method": {"name": "harmonic modes at Γ, from force constants by perturbation theory in r²SCAN, in cells with 2% less and more volume, with the shape and atoms relaxed", "program": "The DFT code, with our own scripts for the modes and their slopes", "known_error": "In our only test on a metal, Sb, the slope was nearly twice the measured one, while in 14 insulators without moments, half of 62 measured slopes, all under 10 cm⁻¹ per GPa, were met within 0.4."}, "notes": ["A Grüneisen parameter is −d ln ν/d ln V, and a slope is that times the frequency over the bulk modulus, both at zero pressure and 0 K.", "In our tests, two codes' Grüneisen parameters differed by up to 0.15 for lines above 170 cm⁻¹, and mostly by up to 0.4 for those from 90 to 150, and none under 90 was compared. For a line near 90 cm⁻¹ that pressure softens fast, they were −5.9 and −4.4.", "In our tests on 20 non-magnetic metals in r²SCAN, 1.5 times the k-points along each axis changed the highest line's Grüneisen parameter by 3% or less in 18, and by 10 and 14% in the other two.", "The k-points can move a metal's low modes far: in our tests a denser mesh raised one by half in one metal, and made a large imaginary one real in another."], "caution": "Some of these results are doubtful; see the notes after them.", "values": {"highest_mode_slope_cm-1_per_GPa": 5.2, "highest_mode_gruneisen_parameter": 1.75, "least_gruneisen_parameter_of_modes_from_50_cm-1": 1.19, "modes": [{"frequency_cm-1": 126, "symmetry": "E", "allowed_in": "Raman", "gruneisen_parameter": 1.8, "slope_cm-1_per_GPa": 1.1, "kinetic_energy_and_motion": "Zn 96%"}, {"frequency_cm-1": 140, "symmetry": "T1", "allowed_in": "infrared", "gruneisen_parameter": 1.8, "slope_cm-1_per_GPa": 1.2, "kinetic_energy_and_motion": "Zn 89%"}, {"frequency_cm-1": 176, "symmetry": "A2", "allowed_in": "neither Raman nor infrared", "gruneisen_parameter": 1.33, "slope_cm-1_per_GPa": 1.1, "kinetic_energy_and_motion": "Zn 54%, V 42%"}, {"frequency_cm-1": 176, "symmetry": "A1", "allowed_in": "Raman", "gruneisen_parameter": 1.19, "slope_cm-1_per_GPa": 1.0, "kinetic_energy_and_motion": "Zn 84%, V 16%"}, {"frequency_cm-1": 181, "symmetry": "T2", "allowed_in": "Raman", "gruneisen_parameter": 1.54, "slope_cm-1_per_GPa": 1.3, "kinetic_energy_and_motion": "Zn 90%"}, {"frequency_cm-1": 184, "symmetry": "T1", "allowed_in": "infrared", "gruneisen_parameter": 1.5, "slope_cm-1_per_GPa": 1.3, "kinetic_energy_and_motion": "Zn 74%, V 24%"}, {"frequency_cm-1": 201, "symmetry": "T1", "allowed_in": "infrared", "gruneisen_parameter": 1.71, "slope_cm-1_per_GPa": 1.6, "kinetic_energy_and_motion": "V 77%"}, {"frequency_cm-1": 201, "symmetry": "A2", "allowed_in": "neither Raman nor infrared", "gruneisen_parameter": 1.59, "slope_cm-1_per_GPa": 1.5, "kinetic_energy_and_motion": "V 49%, Zn 43%"}, {"frequency_cm-1": 217, "symmetry": "E", "allowed_in": "Raman", "gruneisen_parameter": 1.63, "slope_cm-1_per_GPa": 1.7, "kinetic_energy_and_motion": "V 79%, Zn 18%"}, {"frequency_cm-1": 222, "symmetry": "T2", "allowed_in": "Raman", "gruneisen_parameter": 1.38, "slope_cm-1_per_GPa": 1.5, "kinetic_energy_and_motion": "Zn 65%, V 35%"}, {"frequency_cm-1": 223, "symmetry": "T1", "allowed_in": "infrared", "gruneisen_parameter": 1.7, "slope_cm-1_per_GPa": 1.8, "kinetic_energy_and_motion": "Zn 49%, V 48%"}, {"frequency_cm-1": 238, "symmetry": "E", "allowed_in": "Raman", "gruneisen_parameter": 1.74, "slope_cm-1_per_GPa": 2.0, "kinetic_energy_and_motion": "V 98%"}, {"frequency_cm-1": 247, "symmetry": "T1", "allowed_in": "infrared", "gruneisen_parameter": 1.62, "slope_cm-1_per_GPa": 1.9, "kinetic_energy_and_motion": "V 93%"}, {"frequency_cm-1": 247, "symmetry": "T2", "allowed_in": "Raman", "gruneisen_parameter": 1.54, "slope_cm-1_per_GPa": 1.8, "kinetic_energy_and_motion": "Zn 78%, V 22%"}, {"frequency_cm-1": 249, "symmetry": "T2", "allowed_in": "Raman", "gruneisen_parameter": 1.42, "slope_cm-1_per_GPa": 1.7, "kinetic_energy_and_motion": "V 96%"}, {"frequency_cm-1": 255, "symmetry": "A2", "allowed_in": "neither Raman nor infrared", "gruneisen_parameter": 1.69, "slope_cm-1_per_GPa": 2.1, "kinetic_energy_and_motion": "V 94%"}, {"frequency_cm-1": 258, "symmetry": "T1", "allowed_in": "infrared", "gruneisen_parameter": 2.13, "slope_cm-1_per_GPa": 2.6, "kinetic_energy_and_motion": "V 83%, Zn 17%"}, {"frequency_cm-1": 259, "symmetry": "E", "allowed_in": "Raman", "gruneisen_parameter": 1.26, "slope_cm-1_per_GPa": 1.6, "kinetic_energy_and_motion": "V 73%, Zn 21%"}, {"frequency_cm-1": 278, "symmetry": "T1", "allowed_in": "infrared", "gruneisen_parameter": 1.73, "slope_cm-1_per_GPa": 2.3, "kinetic_energy_and_motion": "V 88%"}, {"frequency_cm-1": 287, "symmetry": "T2", "allowed_in": "Raman", "gruneisen_parameter": 1.7, "slope_cm-1_per_GPa": 2.3, "kinetic_energy_and_motion": "Zn 57%, V 43%"}, {"frequency_cm-1": 288, "symmetry": "E", "allowed_in": "Raman", "gruneisen_parameter": 1.67, "slope_cm-1_per_GPa": 2.3, "kinetic_energy_and_motion": "Zn 64%, V 36%"}, {"frequency_cm-1": 299, "symmetry": "A1", "allowed_in": "Raman", "gruneisen_parameter": 1.67, "slope_cm-1_per_GPa": 2.4, "kinetic_energy_and_motion": "V 84%, Zn 16%"}, {"frequency_cm-1": 305, "symmetry": "T2", "allowed_in": "Raman", "gruneisen_parameter": 1.47, "slope_cm-1_per_GPa": 2.1, "kinetic_energy_and_motion": "V 91%"}, {"frequency_cm-1": 334, "symmetry": "T2", "allowed_in": "Raman", "gruneisen_parameter": 1.62, "slope_cm-1_per_GPa": 2.6, "kinetic_energy_and_motion": "V 96%"}, {"frequency_cm-1": 581, "symmetry": "T2", "allowed_in": "Raman", "gruneisen_parameter": 1.66, "slope_cm-1_per_GPa": 4.6, "kinetic_energy_and_motion": "N 92%; stretches V–N"}, {"frequency_cm-1": 587, "symmetry": "E", "allowed_in": "Raman", "gruneisen_parameter": 1.66, "slope_cm-1_per_GPa": 4.7, "kinetic_energy_and_motion": "N 90%; stretches V–N"}, {"frequency_cm-1": 591, "symmetry": "T1", "allowed_in": "infrared", "gruneisen_parameter": 1.67, "slope_cm-1_per_GPa": 4.7, "kinetic_energy_and_motion": "N 86%; stretches V–N"}, {"frequency_cm-1": 602, "symmetry": "A2", "allowed_in": "neither Raman nor infrared", "gruneisen_parameter": 1.92, "slope_cm-1_per_GPa": 5.5, "kinetic_energy_and_motion": "N 85%; stretches V–N"}, {"frequency_cm-1": 622, "symmetry": "T1", "allowed_in": "infrared", "gruneisen_parameter": 1.75, "slope_cm-1_per_GPa": 5.2, "kinetic_energy_and_motion": "N 88%; stretches V–N"}], "bulk_modulus_GPa": 209}, "structure": {"cell": {"a": 6.521}, "sites": [["V", "12d", 0.125, 0.2122, 0.4622], ["Zn", "8c", 0.0731, 0.0731, 0.0731], ["N", "4a", 0.375, 0.375, 0.375]], "relaxed_in": "r²SCAN", "starting_structure": "a calculated one from the Materials Project"}, "ground_state": {"method": "r²SCAN", "program": "dft", "energy_above_hull_meV_per_atom": 0, "magnetic_order": "none"}, "notes_on_the_results": {"notes": ["If it's really a metal, free electrons largely hide the infrared lines.", "A separate calculation of its harmonic spectrum, by frozen waves, found no imaginary mode at its own wavevectors."]}, "run_times": {"this_property": ["r²SCAN relaxation in a fixed cell, 3 runs (24 atoms, 500 k-points): from 29 s (3 steps) to 37 s (4 steps) on 16 vCPUs (AMD EPYC), summing to 99 s.", "r²SCAN DFPT Γ-point phonons with their ground state, 3 runs (24 atoms, 500 k-points): 70 to 86 min each on 16 vCPUs (AMD EPYC), summing to 3.9 h.", "Together these used 63 vCPU-hours."]}}